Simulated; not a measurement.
{"formula": "Tl5I2Br3", "space_group": "C2/m", "property": "effective masses", "method": {"name": "r²SCAN+rVV10 without spin–orbit coupling or phonons, as the bare bands' conductivity masses, averaged over each edge's carriers at 300 K", "program": "The DFT code and BoltzTraP2 26.3.1", "known_error": "Without spin–orbit coupling, masses in compounds of Tl, Pb, Bi, Po or At can be far off, and in our tests on two lead chalcogenides were about four times the measured ones or more."}, "notes": ["A carrier's mass is the harmonic mean over directions.", "The distance to the next band is the least at one k-point, among the states within 0.1 eV of the edge.", "Spin–orbit coupling on its heavy atoms can change the masses markedly.", "Coordinates of k are in the reciprocal axes of the conventional cell.", "The remaining notes are on the crystal's structure and ground state.", "Without spin–orbit coupling, the gap in r²SCAN+rVV10 of a halide of Tl or Pb is typically about 10% too narrow.", "With spin–orbit coupling a gap in r²SCAN+rVV10 is usually too narrow, so it needn't be nearer the real one than the gap without."], "values": {"electron_mass_mₑ": 0.3, "electron_masses_by_direction_mₑ": {"at 2° from a": 0.34, "across that direction": 0.29}, "electron_density_of_states_mass_mₑ": 0.33, "effective_density_of_conduction_states_at_300_K_per_cm3": 4.8e+18, "conduction_bottom_at": "zone-boundary point k = (0, 0, 0.5)", "distance_to_the_next_conduction_band_eV": 1.03, "hole_mass_mₑ": 0.57, "hole_masses_by_direction_mₑ": {"at 16° from [101]": 0.45, "at 8° from [10−1]": 0.52, "along b": 0.86}, "hole_density_of_states_mass_mₑ": 0.87, "effective_density_of_valence_states_at_300_K_per_cm3": 2.1e+19, "valence_top_at": "zone-boundary point k = (1, 0, −0.5)", "distance_to_the_next_valence_band_eV": 0.45}, "structure": {"cell": {"a": 17.116, "b": 4.635, "c": 11.994, "beta": 126.41}, "sites": [["Tl", "2a", 0, 0, 0], ["Tl", "4i", 0.0963, 0, 0.4216], ["Tl", "4i", 0.2878, 0, 0.1976], ["I", "4i", 0.3458, 0, 0.7376], ["Br", "2d", 0, 0.5, 0.5], ["Br", "4i", 0.1166, 0, 0.8651]], "relaxed_in": "r²SCAN+rVV10", "starting_structure": "a calculated one from the Alexandria database"}, "ground_state": {"method": "r²SCAN+rVV10", "program": "dft", "energy_above_hull_meV_per_atom": 41, "magnetic_order": "none"}, "notes_on_the_results": {"notes": ["The valence band comes within 0.02 eV of its top at the zone-boundary point k = (0, 0, 0.5) too."]}, "run_times": {"this_property": ["r²SCAN+rVV10 single point with band energies, 6 runs (10 atoms, 24 k-points): from 7 s (bands at 40 k-points) to 41 s (bands at 320 k-points) on 16 vCPUs, summing to 1.8 min.", "BoltzTraP2, band interpolation and Boltzmann transport (10 atoms, 3 bands, 647 irreducible k-points): 16 s on 4 vCPUs (AMD EPYC).", "Together these used 30 vCPU-minutes."]}}